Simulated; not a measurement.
{"formula": "Ba3Au8", "space_group": "Immm", "property": "orbital make-up of the electronic states", "method": {"name": "r²SCAN, with Löwdin's projections of the states", "program": "our DFT code", "known_error": "In our tests on 61 crystals, our DFT code and VASP agreed within 0.05 eV on a centre and 1 point on a share nine times in ten, but another choice of orbitals often changes a share by 10 to 60% of itself, and typically moves a centre by 0.1 eV, or by 0.3 for an early metal's d and 0.7 for a metal's p."}, "notes": ["Our DFT code projects the states on free atoms' orbitals, made orthogonal by Löwdin's method, and our own script averages over energy, so counts and shares are approximate.", "A shell's centre is the mean energy of the middle 80% of its filled states, over all its element's atoms, and its marks are the means around their 10% and 90% points. Its count includes its share of the bonds, so a formally empty shell has one too.", "Energies are from the Fermi level, and states are counted down to −12 eV, or −17 for Ba 5p. A shell may have gaps between its marks, so its centre is a mean and needn't be a level. Weight in a distant band can pull a mark far out, and the centre too.", "Densities of states are of both spins, and are converged to about 5%, except beside narrow peaks and in dips. Those at the Fermi level are averaged over about 0.1 eV, so beside a steep edge they take in its tail.", "The empty d shell of Ba is projected on for the shares, and not for the counts.", "The d shell of Ba is wide enough to take in part of the neighbours' states, so its weight at the Fermi level can be too high.", "These states are calculated without spin–orbit coupling, which would split Au 5d and Ba 5p."], "caution": "Some of these results are doubtful; see the notes after them.", "values": {"filled_shells": {"Ba 5p": {"electrons_per_atom": 6.0, "centre_eV": -13.82, "lower_mark_eV": -14.0, "upper_mark_eV": -13.7}, "Au 5d": {"electrons_per_atom": 9.8, "centre_eV": -4.22, "lower_mark_eV": -5.5, "upper_mark_eV": -2.7}}, "states_at_the_fermi_level_per_eV_per_atom": 0.27, "mean_states_per_eV_per_atom_in_ranges_from_the_fermi_level": {"−1.5 to 0 eV": 0.28, "−0.3 to 0 eV": 0.26, "0 to 0.3 eV": 0.27, "0 to 1.5 eV": 0.47}, "shares_at_the_fermi_level_percent": {"Ba 5d": 34, "Au 5d": 14, "the rest": 52}, "states_at_the_fermi_level_per_eV_per_atom_of_its_element": {"Ba 5d": 0.34, "Au 5d": 0.051}}, "structure": {"cell": {"a": 4.359, "b": 4.727, "c": 28.581}, "sites": [["Ba", "2a", 0, 0, 0], ["Ba", "4j", 0.5, 0, 0.3495], ["Au", "4i", 0, 0, 0.2544], ["Au", "4i", 0, 0, 0.4515], ["Au", "4j", 0.5, 0, 0.098], ["Au", "4j", 0.5, 0, 0.1929]], "relaxed_in": "r²SCAN", "starting_structure": "a calculated one from the Alexandria database"}, "ground_state": {"method": "r²SCAN", "program": "our DFT code", "energy_above_hull_meV_per_atom": 24, "magnetic_order": "none"}, "notes_on_the_results": {"notes": ["Within 1.5 eV of the Fermi level the density of states, per eV and atom and averaged over about 0.1 eV, is highest (0.64) at the upper end of that range. Within 1.5 eV of the Fermi level it is lowest (0.22) at −1.20 eV.", "The rest of the states lies in shells that aren't named, such as most elements' outer s, or in no orbital, as between the atoms. At the Fermi level it is so large that the named shells are a poor description. Most metals' empty p shells aren't projected on, so their neighbours' counts and shares take in part of that weight."]}, "run_times": {"this_property": ["Our DFT code, r²SCAN single point with density of states, 2 runs (11 atoms, 8×8×8 k-mesh, 15×15×15 k-mesh for the density of states): 74 to 86 s each on 16 vCPUs (AMD EPYC).", "Of these, the runs added for the analysis of the shells (methods run: r²SCAN) used 20 vCPU-minutes.", "Of these, the runs added for the analysis of the Fermi level (methods run: r²SCAN) used 23 vCPU-minutes.", "A calculation may also rest on runs that weren't added for it."]}}